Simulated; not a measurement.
{"formula": "Na3Tm2BiSe6", "space_group": "C2/m", "property": "effective masses", "method": {"name": "r²SCAN+rVV10 without spin–orbit coupling or phonons, as the bare bands' conductivity masses, averaged over each edge's carriers at 300 K", "program": "Our DFT code and BoltzTraP2 26.3.1", "known_error": "Without spin–orbit coupling, masses in compounds of Tl, Pb, Bi, Po or At can be far off, and in our tests on two lead chalcogenides were about four times the measured ones or more."}, "notes": ["A carrier's mass is the harmonic mean over directions.", "The distance to the next band is the least at one k-point, among the states within 0.1 eV of the edge.", "Spin–orbit coupling on its heavy atoms can change the masses markedly.", "Real 4f levels, which are left out, can lie within the gap, and then take the place of a band edge.", "Coordinates of k are in the reciprocal axes of the conventional cell.", "The remaining notes are on the crystal's structure and ground state.", "Tm is calculated as trivalent, with its 4f electrons held in the core, so their moment and levels are left out. Its PAW file is pslibrary's, regenerated with an added f projector that was set by agreement with VASP.", "Tm's empty 4f level may really lie below the conduction band, and narrow the gap.", "Without spin–orbit coupling, the gap in r²SCAN+rVV10 of a compound of Pb, Bi or Po can be far wider than the real one, as it is in PbTe and Bi₂Te₃.", "With spin–orbit coupling a gap in r²SCAN+rVV10 is usually too narrow, so it needn't be nearer the real one than the gap without.", "The ground state's values with spin–orbit coupling are our DFT code's without it, plus the changes that VASP finds in r²SCAN, since our DFT code can't add it with our PAW files that hold 4f electrons in the core."], "caution": "The crystal's structure or ground state is in some doubt; see the notes after the results.", "structure": {"cell": {"a": 7.105, "b": 12.305, "c": 7.274, "beta": 109.03}, "sites": [["Na", "2a", 0, 0, 0], ["Na", "4g", 0, 0.3381, 0], ["Tm", "4h", 0, 0.1673, 0.5], ["Bi", "2d", 0, 0.5, 0.5], ["Se", "4i", 0.2338, 0, 0.7324], ["Se", "8j", 0.2498, 0.3283, 0.7333]], "relaxed_in": "r²SCAN+rVV10", "starting_structure": "a calculated one from the Alexandria database"}, "values": {"electron_mass_mₑ": 0.74, "electron_masses_by_direction_mₑ": {"at 7° from [101]": 0.61, "along b": 0.71, "at 8° from [10−1]": 1.0}, "electron_density_of_states_mass_mₑ": 1.1, "effective_density_of_conduction_states_at_300_K_per_cm3": 3e+19, "conduction_bottom_at": "zone-boundary point k = (0, 1, 0)", "distance_to_the_next_conduction_band_eV": 0.08, "hole_mass_mₑ": 1.3, "hole_masses_by_direction_mₑ": {"at 7° from a": 0.81, "along b": 1.0, "at 7° from the normal to the ab plane": 6.5}, "hole_density_of_states_mass_mₑ": 5.0, "effective_density_of_valence_states_at_300_K_per_cm3": 2.8e+20, "valence_top_at": "near k = (0.19, 0.28, 0.1)", "distance_to_the_next_valence_band_eV": 0.11}, "ground_state": {"method": "r²SCAN+rVV10", "program": "our DFT code", "energy_above_hull_meV_per_atom": 4, "magnetic_order_without_4f_moments": "none"}, "notes_on_the_results": {"notes": ["The remaining notes are on the crystal's structure and ground state.", "The ground state's band edges weren't searched for again with spin–orbit coupling, so its gap with that may be too wide."]}, "run_times": {"this_property": ["Our DFT code, r²SCAN+rVV10 single point with band energies, 6 runs (12 atoms, 32 k-points): from 11 s (bands at 33 k-points) to 2.1 min (bands at 320 k-points) on 16 vCPUs, summing to 3.7 min.", "Our DFT code, r²SCAN+rVV10 single point with band energies (12 atoms, 32 k-points, bands at 1 k-point): 19 s on 4 vCPUs (Intel Xeon).", "BoltzTraP2, band interpolation and Boltzmann transport (12 atoms, 8 bands, 627 irreducible k-points): 27 s on 4 vCPUs (Intel Xeon).", "Together these used 63 vCPU-minutes."]}}